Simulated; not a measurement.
{"formula": "RbCr3S5", "space_group": "C2/m", "property": "relaxed structure and formation energy", "method": {"name": "r²SCAN", "program": "dft", "known_error": "On compounds other than oxides and halides in our tests, it missed measured formation enthalpies by 0.06 eV per atom and volumes by 1.6% on average. Its competing phases and elements may have used any of our builds. Put on one zero, their energies agreed within 0.13 meV per atom in nine of ten, but about one magnetic run in fifty ended in another state."}, "notes": ["A learned potential took the relaxation's first steps, and DFT finished it. No distortion of lower symmetry was looked for, except any that an order of spins or orbitals brings, so the crystal may be unstable against one.", "The hull is built from a list of measured and predicted phases of these elements, in the same method. Most of those were relaxed by a learned potential and then loosely by DFT, which in a few left the potential's cell as it was.", "In our tests the cohesive energies of 22 transition metals missed by 0.4 eV per atom on average, and a compound carries its elements' errors in proportion.", "A label such as Cr1 counts that element's sites, in the structure's order.", "The formation energy is relative to bcc Rb, antiferromagnetic bcc Cr and orthorhombic S₈.", "Our list of phases has no other structure of this formula, so none was compared.", "Its gap is called direct or indirect in the zone of the magnetic cell, which is twice as large as the crystal's primitive cell and folds its bands.", "r²SCAN can choose the wrong magnetic order, or give one to a crystal that really has none."], "caution": "Some of these results are doubtful; see the notes after them.", "structure": {"cell": {"a": 19.538, "b": 3.533, "c": 12.197, "beta": 123.03}, "sites": [["Rb", "4i", 0.246, 0, 0.3332], ["Cr", "2a", 0, 0, 0], ["Cr", "2c", 0, 0, 0.5], ["Cr", "4i", 0.3363, 0, 0.1112], ["Cr", "4i", 0.486, 0, 0.731], ["S", "4i", 0.0755, 0, 0.8936], ["S", "4i", 0.0912, 0, 0.4175], ["S", "4i", 0.2427, 0, 0.8836], ["S", "4i", 0.4207, 0, 0.8476], ["S", "4i", 0.425, 0, 0.3494]], "relaxed_in": "r²SCAN", "before_relaxation": {"source": "a calculated one from the Materials Project", "space_group": "C2/m", "cell": {"a": 19.578, "b": 3.533, "c": 12.219, "beta": 122.87}, "sites": [["Rb", "4i", 0.246, 0, 0.3328], ["Cr", "2a", 0, 0, 0], ["Cr", "2c", 0, 0, 0.5], ["Cr", "4i", 0.3352, 0, 0.1106], ["Cr", "4i", 0.4821, 0, 0.729], ["S", "4i", 0.0746, 0, 0.8917], ["S", "4i", 0.0922, 0, 0.4197], ["S", "4i", 0.2431, 0, 0.8835], ["S", "4i", 0.4197, 0, 0.8491], ["S", "4i", 0.4269, 0, 0.3481]]}}, "values": {"formation_energy_eV_per_atom": -1.18, "energy_above_hull_meV_per_atom": 0, "cohesive_energy_eV_per_atom": 4.07, "band_gap_eV": 1.34, "gap_is_direct": false, "least_direct_gap_eV": 1.42, "density_g_per_cm3": 3.78, "volume_Å3_per_atom": 19.61, "magnetic_order": "antiferromagnetic", "kind_of_order_is_decided_in_this_method": false, "net_moment_μB_per_formula_unit": 0.0, "dimensions_of_bonding": 3, "is_polar": false, "nearest_neighbours_Å": {"Cr–S": 2.35, "Rb–S": 3.28}, "neighbours": {"Rb": "8 S at 3.28 to 3.69 Å and 2 Rb at 3.53 Å", "Cr1 and Cr2": "6 S at 2.39 to 2.48 Å [CrS₆ octahedron, angles 85 to 95°]", "Cr3 and Cr4": "6 S at 2.35 to 2.52 Å and 1 Cr at 2.91 Å [CrS₆ octahedron, angles 84 to 98°]", "S1": "5 Cr (1 at 2.44, 2 at 2.49 and 2 at 2.52 Å)", "S2": "3 Cr (2 at 2.39 and 1 at 2.48 Å) and 3 Rb (2 at 3.46 and 1 at 3.69 Å)", "S3": "3 Cr (1 at 2.35 and 2 at 2.37 Å) and 2 Rb at 3.29 Å", "S4": "3 Cr (1 at 2.37 and 2 at 2.42 Å) and 2 Rb at 3.28 Å", "S5": "4 Cr (2 at 2.39, 1 at 2.42 and 1 at 2.44 Å) and 1 Rb at 3.39 Å"}, "shortest_distances_of_other_pairs_Å": {"Rb–Cr": 3.96}, "lowest_mixture_of_other_formulas": [{"formula": "RbCr5S8", "space_group": "C2/m", "share_of_atoms": 0.778, "formation_energy_eV_per_atom": -1.152, "structure_is_from": "the Materials Project"}, {"formula": "RbCrS2", "space_group": "R-3m", "share_of_atoms": 0.222, "formation_energy_eV_per_atom": -1.215, "structure_is_by_analogy": true}], "energy_above_that_mixture_meV_per_atom": -14}, "notes_on_the_results": {"notes": ["Through their 6 S, Cr1 and Cr2 each share edges with 6 Cr, and corners with 4 Cr (Cr–S–Cr 130 to 131°). Through its 6 S, Cr3 shares a face with 1 Cr, edges with 4 Cr, and corners with 6 Cr (Cr–S–Cr 130 to 132°). Through its 6 S, Cr4 shares a face with 1 Cr, edges with 6 Cr, and corners with 2 Cr (Cr–S–Cr 132°). That count leaves out Rb.", "The relaxed crystal is itself among the listed phases, one from the Materials Project, and the Materials Project or the COD lists a sample in its space group.", "The magnetic order is undecided, since the lowest states are too close to rank with confidence.", "In its magnetic order, a distortion shifts atoms by up to 0.03 Å, which is averaged out in the structure that is given.", "Without a U, the gap in r²SCAN of a compound with moments on an open d shell can be several times too narrow."]}, "run_times": {"relaxation_and_ground_state": ["r²SCAN single point, 34 runs: from 9 s (18 atoms, 40 k-points, light settings) to 3.2 min (36 atoms, 20 k-points, spin-polarised, light settings) on 4 vCPUs, summing to 18 min.", "r²SCAN single point, 8 runs (spin-polarised): from 9 s to 30 s (both of those: 36 atoms, 24 k-points, light settings) on 16 vCPUs (AMD EPYC), summing to 1.9 min.", "r²SCAN single point, 4 runs (spin-polarised): from 3 s (36 atoms, 24 k-points, light settings) to 5 s (36 atoms, 90 k-points) on one H100 GPU, summing to 14 s.", "r²SCAN relaxation, 4 runs (spin-polarised): from 37 s (18 atoms, 40 k-points, 5 steps) to 73 s (36 atoms, 20 k-points, 6 steps) on 4 vCPUs, summing to 3.6 min.", "r²SCAN single point with band energies, 2 runs (36 atoms, 90 k-points, spin-polarised): 82 s (bands at 54 k-points) and 87 s (bands at 52 k-points) on 16 vCPUs (AMD EPYC).", "Together these used 2.7 vCPU-hours and 14 s of an H100."]}}